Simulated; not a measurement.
{"formula": "Na3Sc2TiS6", "space_group": "C2/m", "property": "magnetic ground state among collinear orders", "method": {"name": "r²SCAN", "program": "dft", "known_error": "On insulators without a U in our tests, it told rightly whether a magnet has a net moment or is an antiferromagnet in 124 of 135, missed measured ordered moments by 0.4 μB on average, and gave an order to 9 of 22 that really have none. Its competing phases and elements may have used any of our builds. Put on one zero, their energies agreed within 0.13 meV per atom in nine of ten, but about one magnetic run in fifty ended in another state."}, "notes": ["The moments are spins alone, and a site's is that within a sphere whose radius is about 0.4 of its atom's shortest bond."], "caution": "Some of these results are doubtful; see the notes after them.", "structure": {"cell": {"a": 6.434, "b": 11.162, "c": 6.898, "beta": 107.88}, "sites": [["Na", "2a", 0, 0, 0], ["Na", "4g", 0, 0.3325, 0], ["Sc", "4h", 0, 0.1691, 0.5], ["Ti", "2d", 0, 0.5, 0.5], ["S", "4i", 0.247, 0, 0.7124], ["S", "8j", 0.237, 0.3363, 0.717]], "relaxed_in": "r²SCAN", "starting_structure": "a calculated one from the Alexandria database"}, "values": {"magnetic_order": "antiferromagnetic", "kind_of_order_is_decided_in_this_method": true, "net_moment_μB_per_formula_unit": 0.0, "site_moments_μB": {"Ti": [0.76, -0.76]}, "list_of_orders_from_another_structure_or_filling": [{"order": "spins opposed in none of the Ti–Ti pairs at 6.44 Å and all at 6.91 Å", "energy_meV_per_magnetic_atom": -19.2}, {"order": "spins opposed in 2/3 of the Ti–Ti pairs at 6.44 Å and all at 6.91 Å", "energy_meV_per_magnetic_atom": -18.4}, {"order": "the ground state's order (spins opposed in 2/3 of the Ti–Ti pairs at 6.44 Å and none at 6.91 Å)", "energy_meV_per_magnetic_atom": -16.2}, {"order": "parallel spins", "energy_meV_per_magnetic_atom": 0}]}, "ground_state": {"method": "r²SCAN", "program": "dft", "energy_above_hull_meV_per_atom": 13}, "notes_on_the_results": {"notes": ["By their coarse meshes of k-points, the list's energies can be several meV off.", "The runs in the list of orders had another structure, spin state or filling of the orbitals than the ground state, so their energies don't measure the coupling of its spins.", "Spins are opposed in 2/3 of the Ti–Ti pairs at 6.44 Å and in none at 6.90 Å. The spins form alternating (110) layers, 5.4 Å apart. With its spins parallel, the net moment is 1.00 μB per formula unit, which counts the spin outside the spheres too.", "This is the lowest state found from seven collinear starts. The list's distances and energies, per Ti, are from rougher runs with fewer k-points, on the structure to which parallel spins first relaxed. With the two compared states relaxed and with the full k-points, this state lies 1.6 meV per Ti below parallel spins. The order that is lowest in the list was relaxed too, and ended clearly higher. The list leaves out further states, from +1.1 up. In the list, the state at 0 is a metal.", "Parallel spins gain 26 meV per Ti by a distortion that changes the crystal's symmetry, to which an opposed order led, and the comparison allows for that.", "Without a U, the gap in r²SCAN of a compound with moments on an open d shell can be several times too narrow."]}}